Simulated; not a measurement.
{"material": "amorphous SiO₂/largely crystalline HfO₂ with an oxide layer of 75% Ba and 25% V", "family": "dipole layers between amorphous silica and largely crystalline hafnia", "design": {"dopant": "V", "codopant": "Ba", "share": 75}, "added_cations_1e14_per_cm2": {"Ba": 5.44, "V": 1.81}, "method": "Learned potentials made this structure. NEP89 quenched the two films, and PET-MAD relaxed them, and then, with every mass set to 25 u, melted the middle of the stack at 5000 K, held it at 3200 K for 4.5 ps, cooled it to 1400 K in 9 ps and then to 100 K, and relaxed it. r²SCAN at 500 eV (PAW, Γ point, dipole correction) then relaxed it for up to 12 steps, towards 0.12 eV/Å. Atoms tagged 0 stayed where the potentials put them, and those tagged 2 moved as one body. The undoped stacks' and crystalline oxides' values were calculated beforehand in the DFT code, with the same PAW files. A threshold shift is the vacuum step of a blank, which is the same stack with a layer of HfO₂, less this stack's.", "check_against_measurements": "This method missed its check: for six elements, differences between mean shifts were 0.32 V off, where 0.25 was allowed and predicting no change gives 0.44. That supports a large change's direction, and not its size. The other quantities are unchecked. No measured shift was compared for Ba. No measured shift was compared for V.", "limits": "There is no silicon channel, gate metal or fixed charge, and the layer was put at the interface by hand. The potentials have no explicit long-range electrostatics. PET-MAD's energies favour large dipoles more than r²SCAN's do, so it probably exaggerates differences between layers. The slab's free faces can set its gap. The melt's height is fixed by an assumed volume for each oxide, which the added thickness mostly repeats.", "note": "This is one small glass. Its step scatters from glass to glass by 0.6 to 1.2 V, depending on the layer, so only the mean of many is a prediction. A state's shares are as the DFT code divides it among the atoms, and another division would give other shares.", "zero_of_the_shifts": "The blank only adds HfO₂ to HfO₂, which should shift nothing, yet its vacuum step lies 0.26 ± 0.05 V from that of the stack with no layer, for an unknown cause. So the zero of these shifts is unsure by about that much, and those from the blank were mostly more negative than the measured ones.", "threshold_shift_of_all_cells_V": {"mean": -1.229, "standard_error": 0.091, "cells": 128, "mean_from_the_stack_with_no_layer": -0.965}, "r2SCAN": {"vacuum_step_hafnia_less_silica_eV": -1.522, "slab_gap_eV": 3.455, "highest_filled_state_shares": {"O": 0.94, "Si": 0.04, "Hf": 0.01, "Ba": 0.01, "V": 0.0}, "lowest_empty_state_shares": {"O": 0.29, "Si": 0.01, "Hf": 0.0, "Ba": 0.02, "V": 0.68}, "threshold_shift_V": 0.17, "largest_force_left_eV_per_angstrom": 0.113, "dopants": {"Ba": {"effective_coordination_number": 5.71, "oxygen_bond_angstrom": 2.78, "share_of_its_oxygens_on_Si": 0.43, "share_of_its_oxygens_on_Hf": 0.5}, "V": {"effective_coordination_number": 3.71, "oxygen_bond_angstrom": 1.704, "share_of_its_oxygens_on_Si": 0.25, "share_of_its_oxygens_on_Hf": 0.25}}, "Si_O_Si_bridges": 44, "oxygens_on_one_Si": 8, "O_O_bonds": 0}, "structure_from_the_learned_potentials": {"cell_angstrom": [10.5, 10.5, 30.0], "elements": "O O O O Si O O Si O Si O Si O O O O O Si Si O O Si Si Si O Si O O O Si O O O Si Si O O O Si O Si O O Si O Si O O Si O O O O O Si O O O O O O Si O Si Si O O O Si O O Si O O Hf O O O O O Hf O Hf Hf O O O Hf Hf O Hf Hf O O Hf Hf O O O O O O O O O Hf O O Hf Hf O O O O O O O Hf O O O Hf Hf Hf O Hf Hf O O O Hf O O O Hf O O O Hf O Hf O Hf O O O Ba O Ba Ba Ba O O O V O Ba O O O Ba O V", "tags": "1110101011001110101010100111111101010000011100000000000110011100111100011122121222121121222221111111221212212122121121211121112222122112211121221111111111111111111", "positions_angstrom": [[2.821, 4.702, 11.946], [8.064, 8.257, 9.992], [5.227, 0.194, 14.15], [5.884, 2.443, 5.726], [5.047, 9.603, 12.968], [0.564, 1.267, 5.641], [6.561, 9.057, 12.649], [8.22, 1.629, 8.526], [8.878, 5.879, 9.245], [3.175, 5.818, 10.791], [4.979, 0.571, 7.491], [3.121, 4.092, 7.909], [8.176, 4.956, 12.859], [0.196, 8.933, 10.044], [2.571, 6.402, 14.102], [8.508, 2.124, 5.486], [1.661, 9.02, 13.532], [9.2, 8.319, 6.103], [1.334, 8.084, 9.223], [8.0, 7.351, 5.497], [5.698, 1.044, 9.972], [5.835, 0.018, 8.744], [9.416, 8.422, 10.937], [1.862, 1.843, 9.003], [3.276, 1.653, 5.857], [4.267, 7.884, 9.27], [8.567, 2.181, 10.014], [3.139, 4.911, 9.369], [2.031, 3.716, 14.298], [1.995, 5.008, 13.367], [10.335, 4.244, 10.57], [0.962, 6.487, 9.519], [7.012, 6.582, 7.774], [10.144, 5.795, 10.235], [3.934, 6.487, 6.396], [2.834, 8.572, 9.62], [9.583, 1.3, 7.723], [5.411, 6.386, 5.701], [4.66, 1.943, 6.676], [0.157, 7.94, 5.454], [6.974, 6.236, 6.173], [2.392, 7.077, 11.648], [3.116, 1.638, 10.064], [9.944, 2.658, 10.793], [1.915, 0.639, 7.912], [9.534, 1.0, 6.119], [1.792, 3.168, 8.041], [2.84, 7.321, 5.536], [8.152, 7.243, 8.734], [7.395, 0.229, 8.338], [2.162, 9.77, 5.651], [4.149, 7.168, 7.837], [7.429, 4.682, 5.855], [3.195, 5.057, 6.621], [1.643, 8.293, 6.034], [4.228, 10.38, 11.754], [4.524, 6.731, 10.4], [9.048, 9.944, 5.852], [7.467, 2.858, 7.768], [9.762, 6.885, 11.426], [4.826, 2.444, 12.037], [8.018, 9.009, 13.416], [4.41, 3.12, 7.765], [1.981, 0.748, 6.266], [4.471, 1.35, 10.981], [0.644, 1.817, 10.057], [5.426, 9.013, 9.149], [9.238, 5.237, 15.255], [7.337, 3.072, 6.16], [9.196, 7.953, 7.706], [1.437, 8.235, 7.63], [2.6, 7.8, 13.133], [0.465, 8.345, 20.856], [2.021, 8.743, 18.643], [2.258, 0.459, 24.118], [0.506, 6.858, 24.542], [4.12, 3.172, 17.105], [2.262, 9.706, 22.534], [7.439, 8.336, 20.972], [5.759, 9.713, 22.53], [9.257, 0.46, 24.116], [5.759, 7.186, 22.731], [7.69, 1.791, 18.776], [5.758, 0.463, 24.115], [7.548, 3.092, 20.842], [7.507, 0.326, 20.27], [5.758, 1.936, 22.725], [5.77, 3.93, 20.224], [7.51, 8.3, 23.014], [7.509, 4.418, 24.487], [5.758, 5.713, 24.119], [0.51, 3.046, 23.016], [4.01, 4.417, 24.491], [0.5, 3.534, 20.84], [9.255, 9.703, 20.28], [0.532, 1.936, 19.276], [3.614, 0.374, 19.897], [1.906, 5.862, 19.117], [0.687, 0.416, 20.562], [9.362, 3.145, 18.834], [0.508, 4.416, 24.488], [9.259, 7.181, 22.721], [4.463, 0.178, 16.939], [7.512, 6.86, 24.541], [7.124, 5.587, 20.269], [7.509, 3.05, 23.013], [2.258, 7.179, 22.728], [0.455, 7.198, 16.865], [4.007, 8.298, 23.018], [9.071, 4.504, 20.355], [7.509, 9.668, 24.489], [0.507, 9.665, 24.485], [5.407, 5.66, 16.718], [2.259, 1.929, 22.727], [1.59, 1.1, 17.722], [4.094, 8.457, 20.972], [4.006, 6.858, 24.546], [5.822, 7.15, 20.42], [9.26, 1.932, 22.727], [5.702, 8.618, 19.061], [4.03, 3.207, 20.951], [3.589, 1.483, 18.113], [4.008, 3.049, 23.016], [2.5, 4.495, 20.364], [6.379, 3.392, 15.469], [2.225, 9.521, 20.415], [2.258, 5.709, 24.12], [5.758, 4.464, 22.532], [4.008, 1.609, 24.542], [4.01, 9.667, 24.491], [6.23, 10.404, 15.885], [7.507, 1.61, 24.54], [9.256, 9.709, 22.531], [9.336, 8.572, 18.677], [5.573, 10.203, 20.304], [9.259, 4.458, 22.53], [0.508, 1.607, 24.546], [5.614, 1.636, 19.299], [0.514, 7.3, 18.799], [2.258, 3.091, 18.993], [9.258, 5.712, 24.114], [4.493, 5.573, 20.07], [0.509, 8.295, 23.013], [2.261, 4.458, 22.535], [9.621, 5.868, 19.148], [9.086, 9.362, 12.19], [3.875, 7.921, 16.827], [0.404, 5.407, 13.165], [7.925, 6.789, 16.949], [7.17, 2.502, 13.076], [10.264, 9.852, 16.539], [8.515, 7.548, 13.998], [4.168, 8.296, 13.352], [9.471, 0.661, 18.778], [9.254, 5.844, 13.693], [6.626, 3.731, 18.288], [1.769, 1.298, 12.854], [8.053, 10.124, 14.589], [7.446, 1.004, 17.029], [6.256, 8.546, 16.205], [1.106, 4.656, 16.537], [9.882, 2.246, 12.315], [5.62, 3.994, 16.797]]}, "structure_after_r2SCAN": {"cell_angstrom": [10.5, 10.5, 30.0], "elements": "O O O O Si O O Si O Si O Si O O O O O Si Si O O Si Si Si O Si O O O Si O O O Si Si O O O Si O Si O O Si O Si O O Si O O O O O Si O O O O O O Si O Si Si O O O Si O O Si O O Hf O O O O O Hf O Hf Hf O O O Hf Hf O Hf Hf O O Hf Hf O O O O O O O O O Hf O O Hf Hf O O O O O O O Hf O O O Hf Hf Hf O Hf Hf O O O Hf O O O Hf O O O Hf O Hf O Hf O O O Ba O Ba Ba Ba O O O V O Ba O O O Ba O V", "tags": "1110101011001110101010100111111101010000011100000000000110011100111100011122121222121121222221111111221212212122121121211121112222122112211121221111111111111111111", "positions_angstrom": [[2.861, 4.636, 11.922], [8.065, 8.221, 10.006], [5.216, 0.02, 13.905], [5.884, 2.443, 5.726], [5.003, 9.405, 12.759], [0.564, 1.267, 5.641], [6.488, 8.762, 12.48], [8.22, 1.629, 8.526], [8.877, 5.857, 9.197], [3.17, 5.774, 10.776], [4.979, 0.571, 7.491], [3.121, 4.092, 7.909], [8.2, 4.748, 12.448], [0.2, 8.882, 10.049], [2.594, 6.253, 14.055], [8.508, 2.124, 5.486], [1.531, 8.744, 13.689], [9.2, 8.319, 6.103], [1.33, 8.044, 9.208], [8.0, 7.351, 5.497], [5.716, 1.048, 9.984], [5.835, 0.018, 8.744], [9.436, 8.331, 10.923], [1.862, 1.843, 9.003], [3.276, 1.653, 5.857], [4.259, 7.875, 9.273], [8.572, 2.147, 10.03], [3.144, 4.902, 9.36], [2.071, 3.572, 14.236], [2.0, 4.883, 13.332], [10.376, 4.186, 10.487], [0.959, 6.442, 9.436], [7.012, 6.582, 7.774], [10.156, 5.731, 10.156], [3.934, 6.487, 6.396], [2.82, 8.537, 9.631], [9.583, 1.3, 7.723], [5.411, 6.386, 5.701], [4.66, 1.943, 6.676], [0.157, 7.94, 5.454], [6.974, 6.236, 6.173], [2.288, 6.981, 11.604], [3.127, 1.61, 10.013], [9.969, 2.617, 10.794], [1.915, 0.639, 7.912], [9.534, 1.0, 6.119], [1.792, 3.168, 8.041], [2.84, 7.321, 5.536], [8.152, 7.243, 8.734], [7.395, 0.229, 8.338], [2.162, 9.77, 5.651], [4.149, 7.168, 7.837], [7.429, 4.682, 5.855], [3.195, 5.057, 6.621], [1.643, 8.293, 6.034], [4.214, 10.19, 11.549], [4.499, 6.725, 10.416], [9.048, 9.944, 5.852], [7.467, 2.858, 7.768], [9.798, 6.792, 11.377], [4.632, 2.237, 12.115], [7.914, 8.715, 13.301], [4.41, 3.12, 7.765], [1.981, 0.748, 6.266], [4.424, 1.234, 10.94], [0.653, 1.77, 10.051], [5.418, 9.01, 9.138], [8.979, 4.785, 14.936], [7.337, 3.072, 6.16], [9.196, 7.953, 7.706], [1.437, 8.235, 7.63], [2.514, 7.64, 13.105], [0.249, 7.752, 20.5], [1.771, 8.194, 18.273], [2.03, -0.153, 23.76], [0.278, 6.246, 24.184], [4.011, 2.601, 16.755], [2.034, 9.094, 22.176], [7.197, 7.741, 20.615], [5.531, 9.101, 22.172], [9.029, -0.151, 23.758], [5.531, 6.574, 22.373], [7.482, 1.263, 18.503], [5.53, -0.149, 23.757], [7.343, 2.5, 20.494], [7.274, -0.268, 19.933], [5.53, 1.324, 22.367], [5.532, 3.346, 19.932], [7.282, 7.688, 22.656], [7.281, 3.806, 24.129], [5.53, 5.101, 23.761], [0.282, 2.434, 22.658], [3.782, 3.805, 24.133], [0.275, 2.927, 20.485], [9.034, 9.142, 19.91], [0.312, 1.342, 18.894], [3.393, -0.212, 19.547], [1.64, 5.297, 18.822], [0.483, -0.169, 20.187], [9.166, 2.606, 18.464], [0.281, 3.804, 24.129], [9.031, 6.569, 22.363], [4.203, -0.355, 16.613], [7.284, 6.248, 24.183], [6.901, 5.003, 19.968], [7.281, 2.438, 22.655], [2.031, 6.567, 22.37], [0.242, 6.605, 16.532], [3.779, 7.686, 22.66], [8.85, 3.932, 19.996], [7.281, 9.056, 24.131], [0.279, 9.053, 24.127], [5.15, 5.225, 16.717], [2.031, 1.317, 22.368], [1.388, 0.565, 17.33], [3.867, 7.866, 20.609], [3.778, 6.247, 24.188], [5.592, 6.556, 20.052], [9.032, 1.32, 22.369], [5.49, 8.045, 18.698], [3.783, 2.591, 20.603], [3.401, 0.966, 17.806], [3.78, 2.437, 22.658], [2.274, 3.913, 20.027], [6.283, 3.259, 15.199], [2.014, 8.939, 20.058], [2.03, 5.097, 23.762], [5.53, 3.852, 22.174], [3.78, 0.997, 24.184], [3.782, 9.055, 24.133], [6.025, 9.961, 15.648], [7.28, 0.998, 24.182], [9.028, 9.097, 22.173], [9.116, 8.014, 18.324], [5.355, 9.614, 19.962], [9.032, 3.846, 22.172], [0.28, 0.995, 24.187], [5.382, 1.087, 19.005], [0.274, 6.756, 18.474], [2.039, 2.547, 18.622], [9.03, 5.1, 23.756], [4.242, 4.973, 19.782], [0.282, 7.683, 22.655], [2.033, 3.846, 22.177], [9.383, 5.302, 18.788], [9.058, 9.206, 12.204], [3.681, 7.401, 16.513], [0.408, 5.25, 13.129], [7.67, 6.369, 16.671], [7.127, 2.33, 12.945], [10.413, 9.162, 15.947], [8.424, 7.238, 13.836], [4.058, 8.183, 13.22], [9.226, 0.112, 18.446], [9.17, 5.559, 13.471], [6.436, 3.207, 18.023], [1.951, 1.362, 12.898], [7.928, 9.764, 14.512], [7.118, 0.677, 16.732], [6.051, 8.078, 15.833], [0.699, 4.074, 16.394], [9.943, 2.224, 12.322], [5.441, 3.571, 16.575]]}, "run_times": ["melt and quench of 2 cells with the learned potential PET-MAD, 64 runs (163 atoms): 2,195 to 5,053 s each on 4 vCPUs (AMD EPYC, Intel Xeon).", "r²SCAN relaxation, 128 runs (163 atoms): 127 to 901 s each on 16 vCPUs (AMD EPYC, Intel Xeon).", "HSE06 single point, 4 runs (163 atoms): 440 to 866 s each on 16 vCPUs (AMD EPYC, Intel Xeon)."]}